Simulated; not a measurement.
{"formula": "La3RhPd2Sn3", "space_group": "P-62m", "property": "Mössbauer parameters", "of": {"nucleus": "119Sn"}, "method": {"name": "r²SCAN", "program": "dft", "known_error": "In our tests its isomer shifts missed 27 measured ones by 0.12 mm/s on average, and its splittings were typically a quarter off, and too large for tin(II)."}, "notes": ["The parameters are for atoms at rest. Velocities are for the γ ray of 23.87 keV. The splitting has the sign of eQVzz, for the excited level's tabulated quadrupole moment Q of −132 mb (Stone, IAEA, INDC(NDS)-0833, 2021).", "The isomer shift is against CaSnO₃ or SnO₂, from the density at the nucleus by a straight line that is fitted to the measured shifts of 27 sites. How well it ranks similar crystals hasn't been tested.", "Spin–orbit coupling is left out, which can move the gradients at and beside Sn. In our tests it moved some heavy elements' by next to nothing, and Bi's in Bi₂Se₃ by over half."], "values": {"sites": {"Sn": {"isomer_shift_mm_per_s": 1.79, "quadrupole_splitting_mm_per_s": -0.88, "Vzz_1e21_V_per_m2": 9.96, "asymmetry": 0.66, "Vzz_axis": "at right angles to c"}}}, "structure": {"cell": {"a": 7.663, "c": 4.194}, "sites": [["La", "3f", 0.413, 0, 0], ["Rh", "1a", 0, 0, 0], ["Pd", "2d", "1/3", "2/3", 0.5], ["Sn", "3g", 0.7567, 0, 0.5]], "relaxed_in": "r²SCAN", "starting_structure": "a calculated one from the Open Quantum Materials Database"}, "ground_state": {"method": "r²SCAN", "program": "dft", "energy_above_hull_meV_per_atom": 0, "magnetic_order": "none"}, "notes_on_the_results": {"notes": ["By Löwdin's projections, Sn's valence shell holds 1.36 s and 2.87 p electrons, of which the p orbital along the axis of Vzz holds 0.87 electrons, and the two across it 1.00 each on average. These counts move charge from anions to cations, so they compare only between sites with like neighbours, and to about 0.03 electron. In our tests an imbalance of under 0.2 electron followed the gradient poorly. In a few test crystals an s electron was worth about +3.6 mm/s of shift, and a p electron −0.4."]}, "run_times": {"this_property": ["r²SCAN single point with electric field gradients (9 atoms, 2,420 k-points): 27 s on 16 vCPUs (AMD EPYC).", "r²SCAN single point with electric field gradients (9 atoms, 1,215 k-points): 50 s on 4 vCPUs (AMD EPYC).", "r²SCAN single point (9 atoms, 588 k-points): 45 s on 4 vCPUs (AMD EPYC).", "Together these used 14 vCPU-minutes."]}}